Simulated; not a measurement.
{"formula": "Ba2UN3", "space_group": "Cmme", "property": "magnetic ordering temperature, exchange couplings and magnons", "method": {"name": "r²SCAN fit to collinear orders' energies, with a classical Monte Carlo", "program": "The DFT code and UppASD 6.0.2", "known_error": "Our tests had too few crystals with such spins to give its error."}, "notes": ["These values belong to the calculated collinear order, which may well not be the real one, and another order would have others.", "The couplings are from the energies of collinear orders, with the relaxed crystal held. 19 runs were made, in cells of up to 24 atoms. The k-meshes have 36 to 96 points.", "The Curie–Weiss temperature is much rougher than an ordering temperature, and can have the wrong sign where couplings compete.", "With the same couplings, quantum spins S would have mean-field and Curie–Weiss temperatures (S + 1)/S times as large as these classical ones.", "The remaining notes are on the crystal's structure and ground state.", "A partly filled 5f shell has several states in r²SCAN, and a calculation can end in one that is up to 0.1 eV per atom above the lowest, with another gap and another ranking of the magnetic orders. In our tests against measurement, r²SCAN bound U₂N₃ too strongly, by 0.12 to 0.15 eV per atom, though it had UN's formation energy right.", "The ground state's moments on uranium are the spins alone, without the orbital moments that spin–orbit coupling brings. The real moments on uranium, and their order, may be quite different, or they may vanish.", "r²SCAN puts the filled 5f levels of uranium too high and the empty ones too low, so the real gap may be much wider than r²SCAN's.", "The ground state's two gaps alone don't show whether spin–orbit coupling has inverted the bands.", "With spin–orbit coupling a gap in r²SCAN is usually too narrow, unless the bands are inverted, so it needn't be nearer the real one than the gap without.", "r²SCAN can choose the wrong magnetic order, or give one to a crystal that really has none."], "caution": "Some of these results are doubtful; see the notes after them.", "structure": {"cell": {"a": 6.174, "b": 13.693, "c": 6.047}, "sites": [["Ba", "8m", 0, 0.0981, 0.2392], ["U", "4g", 0, 0.25, 0.7507], ["N", "4e", 0.25, 0.25, 0], ["N", "8m", 0, 0.1061, 0.7305]], "relaxed_in": "r²SCAN", "starting_structure": "a calculated one from the Alexandria database"}, "values": {"neel_temperature_K": null}, "ground_state": {"method": "r²SCAN", "program": "dft", "energy_above_hull_meV_per_atom": 37, "magnetic_order": "antiferromagnetic"}, "notes_on_the_results": {"notes": ["Because of the f moments of U, none of the figures below is given as a value.", "They are fitted to E = −Σ J e·e over pairs of unit vectors, so a positive J favours parallel spins. There are 8 couplings, out to 8.6 Å, which take in those of longer bonds. Of the couplings, 4 are too small to tell from none, and taken as none. The fit misses the energies by 1.6 meV per spin, where those energies span 150 meV per spin. With only 7 of the couplings it misses by 2.0, so the others may be standing in for something else, and the results are rough. The spins are U 1.0 μB, as their shares of the net moment when all are parallel. Spin–orbit coupling is left out, and the functional describes the f moments of U badly, so what follows may be far from the truth.", "The chief couplings in meV, each with the first atom's number of such neighbours: U–U +71.4 (2 at 4.32 Å), −1.2 (2 at 4.32 Å), +15.3 (2 at 6.17 Å), +0.8 (4 at 8.64 Å).", "All of one atom's couplings add up to: U +174 meV.", "In the model this order is stable against every small turn, so no spiral, canting or other order lies lower.", "In a classical Monte Carlo (UppASD) it orders at 53 K, against 673 K in mean field. Its couplings of over a twentieth of the strongest join the spins only into chains. The Monte Carlo's figure then rests on what little holds the order together, and on the shape of the sample that was simulated, so it isn't given as a value. Whether and where the real crystal orders would also depend on quantum fluctuations and on the anisotropy, which is left out. The Curie–Weiss temperature is +673 K for these classical spins.", "Magnons, by UppASD's linear spin-wave theory without anisotropy: their band is 584 meV wide, and a softer mode lies below the long waves, so no speed is given for them."]}, "run_times": {"this_property": ["r²SCAN single point, 17 runs (24 atoms, spin-polarised): from 8 s to 35 s (both of those: 36 k-points) on 16 vCPUs, summing to 5.5 min.", "r²SCAN single point, 2 runs (12 atoms, 96 k-points, spin-polarised): 44 to 64 s each on 4 vCPUs (Intel Xeon).", "UppASD, classical Heisenberg Monte Carlo temperature scan with the model's ground state and spin waves (4 spins and 20 couplings per cell, supercells of some thousands of spins): 24 s on 16 vCPUs (Intel Xeon).", "Together these used 1.7 vCPU-hours."]}}